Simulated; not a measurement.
{"formula": "BaIrP", "space_group": "P2_13", "property": "dilute substitutional solute", "of": {"solute": "Pd"}, "method": {"name": "r²SCAN supercell, relaxed in a fixed cell and corrected for its strain", "program": "dft", "known_error": "In pure non-magnetic metals, plain r²SCAN missed 22 measured heats of solution by 0.13 eV on average and up to 0.5, 32 changes of volume by 0.6 Å³ and up to 3.8, with transition metals' the worst, and 18 bindings with a vacancy by 0.07 eV and up to 0.2, and all three heats at saturation were 0.3 to 0.7 eV too high; no compound was checked."}, "notes": ["One atom of Pd took the place of one of Ir or P or Ba in a supercell of 48 atoms that repeats every 11.3 Å, and the atoms were relaxed in the fixed cell. Each of three unlike sites was calculated.", "The values leave out spin–orbit coupling.", "The remaining notes are on the crystal's structure and ground state.", "A real form can lie above another if it is made at high pressure or temperature. DFT can also misrank two forms, as r²SCAN puts rutile above anatase, and hcp Co above bcc."], "caution": "Some of these results are doubtful; see the notes after them.", "values": {"replaces": "Ir", "heat_of_solution_from_its_element_eV": -1.09, "chemical_potential_of_the_replaced_atom_for_that_heat_from_its_element_eV": -0.79, "heat_of_solution_at_saturation_eV": -0.26, "change_of_volume_Å3_per_solute_atom": 2.8}, "structure": {"cell": {"a": 6.501}, "sites": [["Ba", "4a", 0.1203, 0.1203, 0.1203], ["Ir", "4a", 0.8475, 0.8475, 0.8475], ["P", "4a", 0.4029, 0.4029, 0.4029]], "relaxed_in": "r²SCAN", "starting_structure": "a calculated one from the Materials Project"}, "ground_state": {"method": "r²SCAN", "program": "dft", "energy_above_hull_meV_per_atom": 19, "magnetic_order": "none"}, "notes_on_the_results": {"notes": ["Its heat of solution on Ir is −1.09 eV, counted from fcc Pd (space group Fm-3m, ferromagnetic in r²SCAN, unlike the real metal; the moments lower that metal by about 10 meV per Pd atom), so dissolving it gives off heat. That is for the growth of the host that favours the solute most, with a chemical potential, counted from the element at 0 K, of −0.79 eV for Ir, in equilibrium with solid BaIr₂P₂ from Alexandria and solid Ba₅P₄ from the Materials Project. The heat would be 0.83 eV on P and 1.60 eV on Ba, in the growth that favours each. So those differences needn't be site preferences. The Pd prefers the site of Ir to that of Ba by 2.70 eV where the host is grown poorest in Ir, the site of Ir to that of P by 1.49 eV where it is poorest in P, and the site of Ir to that of P by 1.90 eV where it is poorest in Ba. At saturation the heat on Ir is −0.26 eV, with chemical potentials, counted from the elements at 0 K, of −0.43 eV for Pd and −0.38 eV for Ir, in equilibrium with solid BaPdP from the Materials Project. With little or no cost even then, it may dissolve far beyond the dilute limit, or form a compound that isn't listed.", "With the Pd on Ir, relaxing moves the nearest atoms: 3 P by 0.09 Å outwards. The Pd stays on the site, and as nearest neighbours has 3 P at 2.42 Å. By the cell's stress and the host's bulk modulus, each atom of Pd would swell the crystal by 2.8 Å³, or 12% of a mean atom's volume. The Pd has next to no moment.", "On P the Pd would change the volume by +10.5 Å³, and has 3 Ir at 2.57 Å. On Ba it would change the volume by −9.1 Å³, ends 1.11 Å off the site, and has 2 P at 2.47 Å and 1 Ir at 2.77 Å.", "No site between the atoms was calculated. Each cell was relaxed again after the Pd had been pushed 0.3 Å off its place, so that no symmetry could hold it. That lowered the cell's energy by 0.16 eV for the lone Pd on Ba, and the results above are for that form. A lower form may still have been missed. Zero-point motion and the entropy of vibrations are left out.", "The remaining notes are on the crystal's structure and ground state.", "The crystal lies 19 meV per atom above another structure of this formula, one built by analogy with a form of BaPdP, in space group Cmce."]}, "run_times": {"this_property": ["Choice of a supercell: 3 s on 16 vCPUs (AMD EPYC).", "r²SCAN single point, 3 runs (12 atoms, 500 k-points): 25 to 27 s each on 4 vCPUs (AMD EPYC), summing to 78 s.", "r²SCAN single point, 8 runs (48 atoms): from 37 s (3×3×3 k-mesh, spin-polarised) to 3.4 min (5×5×5 k-mesh) on 16 vCPUs (AMD EPYC), summing to 11 min.", "r²SCAN relaxation in a fixed cell, 10 runs (48 atoms, 3×3×3 k-mesh): from 30 s (4 steps) to 2.2 min (8 steps) on 16 vCPUs (AMD EPYC), summing to 9.6 min.", "Together these used 5.6 vCPU-hours.", "Its runs, timed or not, include those on the perfect crystal, but not any shared ones behind its elements' energies and its competing phases."]}}